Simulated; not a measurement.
{"material": "amorphous La₀.₅Ti₀.₅O₁.₀₇N₀.₄₆ on monolayer MoS₂", "family": "amorphous insulators on monolayer channels", "design": {"channel": "MoS2", "host": "La", "guest": "Ti", "share": 0.5, "nitrogen": 0.3}, "what": "one periodic stack of amorphous La₀.₅Ti₀.₅O₁.₀₇N₀.₄₆ and monolayer MoS₂, with two interfaces", "formula": "La22Mo12Ti22H8N22O48S24", "method": "A stack is periodic, with one perfect trigonal prismatic sheet of 12 formula units between the two faces of a film of the insulator. The film was melted and quenched alone by the learned potential PET-MAD, with every mass set to 25 u, and four hydrogens on each face, which extra anions balance (two H₂O in an oxide). Restraints kept it within 21 Å, the anions apart, and each hydrogen on an anion near its face. That potential, with D3's dispersion, laid the sheet on the film and set the stack's height. Then r²SCAN+rVV10 relaxed its atoms for up to about eight steps at Γ, and r²SCAN at one other k-point lined up the sheet and the film's middle by the potentials at their atoms. The insulator's edges are medians over 6 cells of the glass alone, which PET-MAD quenched and r²SCAN relaxed. They are from PBE0 with 1/ε∞ of exact exchange, in one snapshot of PET-MAD's zero-point and 300 K vibrations. The sheet is cut from the 2H crystal, as r²SCAN+rVV10 relaxes that. Its edges are the free sheet's in HSE06, each moved as spin–orbit coupling moves r²SCAN's. The code is our DFT code, but for the crystal, the spin–orbit shifts and the glass's ε∞, which are VASP's.", "check_against_measurements": {"summary": "This method failed its check, against 20 barriers for holes by photoemission on MoS₂ and WS₂ of one or more layers. A change of insulator was 1.31 eV off (root mean square), where 0.5 was allowed and predicting no change gives 1.28. The values were 1.0 eV off, and the worst, one each of TiO₂ and ZnO, 2.5 eV. Three changes of channel on silica were 0.95 eV off, against 0.57. Six conduction edges by internal photoemission were from 0.4 eV too low to 1.4 eV too high. These figures are from before hydrogen was tethered to the anions in the melt. The channel's gap, which the barrier for electrons subtracts, is unchecked, as are the density, the permittivity and the bonds.", "properties": {}}, "caveats": ["The barriers rest on the dipoles of the film's faces, which the potential and the assumed amount of hydrogen set, and the standard errors leave that out. The potential feels no long-range field, and nothing keeps a film unpolarised. So a stack's barriers are for the film's middle, between faces whose own can differ by 2 eV. An insulator that is grown on a sheet may meet it quite differently, and its screening of the sheet's gap isn't included.", "A stack has a gap if r²SCAN gives it over 0.3 eV at its one k-point. The others are averaged in, and the mean is unsound if they are the majority.", "By our own rule, a cell is partly crystallised if its cations' strongest Bragg peak is over half a perfect crystal's. Glassy ones have 0.15 to 0.4 of it, and some lie between.", "The hybrid's gaps of these glasses can miss those of real films by about 2 eV either way. Silica's is 9.9 eV against a measured 8.9 (Afanas'ev and Stesmans, 2000).", "The quick quench leaves defects in some films, such as molecules of water, or silicon with under four anions."], "against_photoemission": "This very pair wasn't compared. In the check's TiO₂ on monolayer MoS₂, the barrier for holes is within 0.1 eV of one group's measured value. In the check's TiO₂ on multilayer MoS₂, the barrier for holes is 2.49 eV above one group's measured value. Those two groups' measurements conflict by about 2.5 eV, once the calculated change with thickness is allowed for. Nitrogen moves the valence edge, and this design may miss by another amount.", "this_stack": {"electron_barrier_ev": 2.053, "hole_barrier_ev": -0.323, "r2scan_gap_at_one_k_point_ev": 0.932}, "mean_of_all_stacks": {"electron_barrier_ev": 2.257, "hole_barrier_ev": -0.528, "percent_with_a_gap": 81.25}, "partly_crystallised": false, "strongest_bragg_peak_of_the_cations": 0.219, "closest_pair_across_without_hydrogen": {"atoms": "S–O", "angstrom": 2.69}, "hydrogens_on_no_anion": 0, "oxygens_with_two_or_more_hydrogens": 0, "quench_ps": 15.0, "structure_from_learned_potential": {"lattice_angstrom": [[11.0, 0.0, 0.0], [-5.5, 9.526, 0.0], [0.0, 0.0, 25.789]], "sites_fractional": [["Mo", 0.1432, 0.6712, 0.0553], ["S", 0.8134, 0.3415, 0.9973], ["S", 0.8141, 0.342, 0.1176], ["Mo", 0.3121, 0.0083, 0.0573], ["S", 0.9768, 0.6726, 0.9955], ["S", 0.9804, 0.6746, 0.1168], ["Mo", 0.1477, 0.1763, 0.0569], ["S", 0.8127, 0.8413, 0.9963], ["S", 0.8136, 0.841, 0.1173], ["Mo", 0.3141, 0.5078, 0.0566], ["S", 0.9816, 0.1757, 0.9973], ["S", 0.9816, 0.176, 0.1173], ["Mo", 0.4797, 0.8398, 0.0566], ["S", 0.1469, 0.5052, 0.996], ["S", 0.1468, 0.508, 0.1164], ["Mo", 0.4797, 0.3431, 0.0581], ["S", 0.1467, 0.0086, 0.9965], ["S", 0.1452, 0.008, 0.1165], ["Mo", 0.6463, 0.675, 0.0569], ["S", 0.3154, 0.3416, 0.9966], ["S", 0.3129, 0.3425, 0.1177], ["Mo", 0.8154, 0.0084, 0.0572], ["S", 0.4807, 0.6749, 0.996], ["S", 0.4798, 0.6749, 0.1172], ["Mo", 0.6469, 0.175, 0.0576], ["S", 0.3137, 0.8434, 0.9968], ["S", 0.3079, 0.8359, 0.1147], ["Mo", 0.8136, 0.5087, 0.0572], ["S", 0.4796, 0.1774, 0.9984], ["S", 0.4797, 0.1753, 0.1179], ["Mo", 0.9788, 0.8399, 0.0563], ["S", 0.6461, 0.5076, 0.9971], ["S", 0.6478, 0.5101, 0.1176], ["Mo", 0.9811, 0.3412, 0.0569], ["S", 0.6485, 0.0087, 0.9971], ["S", 0.6464, 0.0072, 0.1171], ["La", 0.7696, 0.8532, 0.7189], ["La", 0.8258, 0.8885, 0.3713], ["O", 0.856, 0.4947, 0.3815], ["Ti", 0.9633, 0.5075, 0.6395], ["O", 0.776, 0.005, 0.4382], ["O", 0.6755, 0.2705, 0.313], ["O", 0.1452, 0.4923, 0.3403], ["O", 0.7938, 0.7446, 0.6376], ["O", 0.2683, 0.0504, 0.7929], ["N", 0.5775, 0.7141, 0.3751], ["N", 0.5689, 0.1873, 0.7513], ["La", 0.055, 0.0495, 0.8094], ["O", 0.3061, 0.4484, 0.637], ["N", 0.0635, 0.6999, 0.7875], ["La", 0.3201, 0.0164, 0.4675], ["O", 0.797, 0.0909, 0.3296], ["O", 0.8679, 0.8369, 0.2773], ["Ti", 0.127, 0.0336, 0.5689], ["N", 0.7393, 0.0387, 0.5549], ["O", 0.4975, 0.1085, 0.5243], ["La", 0.4082, 0.9963, 0.6076], ["La", 0.7101, 0.1621, 0.3962], ["N", 0.6354, 0.7366, 0.5466], ["Ti", 0.5217, 0.5932, 0.322], ["O", 0.5176, 0.0715, 0.8947], ["O", 0.3891, 0.9079, 0.6934], ["La", 0.6254, 0.0852, 0.2488], ["O", 0.8132, 0.5099, 0.601], ["N", 0.392, 0.48, 0.4683], ["O", 0.64, 0.1708, 0.6233], ["O", 0.1637, 0.7398, 0.311], ["Ti", 0.1166, 0.3533, 0.6112], ["N", 0.1186, 0.2803, 0.4187], ["Ti", 0.2946, 0.8449, 0.2463], ["O", 0.6482, 0.4709, 0.5099], ["Ti", 0.7636, 0.8797, 0.5868], ["La", 0.1343, 0.8166, 0.7078], ["O", 0.0089, 0.8306, 0.3542], ["Ti", 0.9316, 0.1681, 0.2762], ["Ti", 0.1632, 0.72, 0.5542], ["N", 0.9198, 0.5788, 0.2718], ["O", 0.0559, 0.8801, 0.8723], ["N", 0.2084, 0.1608, 0.5122], ["O", 0.8578, 0.294, 0.4682], ["Ti", 0.4282, 0.4491, 0.691], ["O", 0.1491, 0.3946, 0.5419], ["La", 0.5958, 0.5019, 0.4261], ["Ti", 0.4214, 0.2121, 0.7692], ["N", 0.157, 0.8818, 0.5425], ["O", 0.0911, 0.4397, 0.79], ["O", 0.6729, 0.9798, 0.7593], ["O", 0.4208, 0.9046, 0.8044], ["O", 0.4863, 0.9618, 0.4202], ["Ti", 0.7804, 0.1343, 0.6168], ["Ti", 0.281, 0.2917, 0.4551], ["La", 0.865, 0.4148, 0.7803], ["N", 0.0713, 0.1714, 0.6206], ["La", 0.2868, 0.9366, 0.8737], ["O", 0.477, 0.3261, 0.8276], ["La", 0.6523, 0.9894, 0.8556], ["O", 0.0625, 0.425, 0.6788], ["Ti", 0.9771, 0.6897, 0.4008], ["O", 0.7723, 0.2472, 0.8445], ["O", 0.0105, 0.5794, 0.5193], ["Ti", 0.5196, 0.0019, 0.7452], ["N", 0.1508, 0.8926, 0.2364], ["La", 0.9535, 0.1384, 0.4999], ["O", 0.5299, 0.7247, 0.8428], ["La", 0.6446, 0.3118, 0.8894], ["O", 0.2175, 0.6471, 0.2301], ["O", 0.5554, 0.4564, 0.6304], ["Ti", 0.7714, 0.4595, 0.3162], ["O", 0.8789, 0.5482, 0.6954], ["La", 0.8652, 0.6975, 0.5289], ["O", 0.6316, 0.578, 0.7184], ["N", 0.353, 0.5131, 0.7458], ["Ti", 0.1792, 0.3423, 0.3518], ["O", 0.3724, 0.4336, 0.3485], ["O", 0.0936, 0.1915, 0.3077], ["O", 0.024, 0.9569, 0.7163], ["La", 0.5921, 0.5715, 0.8115], ["N", 0.1171, 0.6755, 0.6258], ["Ti", 0.1558, 0.1264, 0.6784], ["O", 0.4357, 0.9309, 0.3007], ["Ti", 0.944, 0.7162, 0.8325], ["N", 0.9093, 0.0784, 0.8757], ["O", 0.4305, 0.9599, 0.2035], ["N", 0.8545, 0.7175, 0.4382], ["N", 0.9672, 0.3482, 0.254], ["La", 0.0949, 0.4804, 0.4601], ["La", 0.7156, 0.3139, 0.5379], ["La", 0.5653, 0.8642, 0.491], ["O", 0.9191, 0.3282, 0.5992], ["O", 0.3493, 0.7829, 0.5378], ["La", 0.3066, 0.6581, 0.8103], ["O", 0.1508, 0.7172, 0.4252], ["O", 0.8216, 0.0544, 0.2279], ["O", 0.2343, 0.7011, 0.8892], ["Ti", 0.7303, 0.5644, 0.6562], ["N", 0.3498, 0.2653, 0.7091], ["O", 0.7481, 0.9736, 0.6512], ["O", 0.0864, 0.2079, 0.7405], ["Ti", 0.0814, 0.5474, 0.2777], ["La", 0.4468, 0.4968, 0.5565], ["La", 0.3586, 0.7678, 0.3626], ["O", 0.454, 0.6782, 0.2768], ["O", 0.6549, 0.5329, 0.3229], ["O", 0.4082, 0.2451, 0.4277], ["Ti", 0.1573, 0.3946, 0.7346], ["N", 0.221, 0.0337, 0.6363], ["N", 0.837, 0.8069, 0.8036], ["Ti", 0.0107, 0.7789, 0.2839], ["N", 0.7889, 0.5315, 0.8409], ["N", 0.9315, 0.9374, 0.5512], ["H", 0.9393, 0.3507, 0.2162], ["H", 0.3855, 0.6427, 0.2489], ["H", 0.1555, 0.9627, 0.2098], ["H", 0.845, 0.8738, 0.2471], ["H", 0.9303, 0.0404, 0.9086], ["H", 0.9315, 0.178, 0.8843], ["H", 0.8046, 0.8287, 0.838], ["H", 0.2115, 0.6545, 0.9224]]}, "structure_after_r2scan": {"lattice_angstrom": [[11.0, 0.0, 0.0], [-5.5, 9.526, 0.0], [0.0, 0.0, 25.789]], "sites_fractional": [["Mo", 0.1273, 0.6862, 0.0561], ["S", 0.7959, 0.354, 0.9972], ["S", 0.7954, 0.3535, 0.118], ["Mo", 0.2951, 0.0203, 0.0577], ["S", 0.9605, 0.6865, 0.9958], ["S", 0.9628, 0.6873, 0.1177], ["Mo", 0.13, 0.1883, 0.0576], ["S", 0.7957, 0.8535, 0.9963], ["S", 0.7963, 0.8537, 0.1178], ["Mo", 0.296, 0.5212, 0.0574], ["S", 0.9643, 0.1885, 0.9971], ["S", 0.9635, 0.188, 0.1181], ["Mo", 0.4623, 0.8541, 0.057], ["S", 0.1283, 0.518, 0.9968], ["S", 0.1281, 0.5205, 0.1175], ["Mo", 0.4626, 0.3545, 0.058], ["S", 0.1293, 0.0214, 0.9967], ["S", 0.1279, 0.02, 0.1179], ["Mo", 0.6288, 0.6877, 0.0571], ["S", 0.2968, 0.3546, 0.997], ["S", 0.2959, 0.355, 0.1185], ["Mo", 0.7979, 0.021, 0.0571], ["S", 0.4619, 0.6875, 0.9964], ["S", 0.4624, 0.6884, 0.118], ["Mo", 0.6287, 0.1861, 0.0573], ["S", 0.2959, 0.8559, 0.9965], ["S", 0.292, 0.8502, 0.1165], ["Mo", 0.7954, 0.5212, 0.0574], ["S", 0.4615, 0.1881, 0.9975], ["S", 0.4623, 0.1865, 0.1183], ["Mo", 0.9621, 0.8531, 0.0569], ["S", 0.6281, 0.52, 0.9966], ["S", 0.6296, 0.5221, 0.1182], ["Mo", 0.9626, 0.3532, 0.0574], ["S", 0.6312, 0.0204, 0.9966], ["S", 0.6316, 0.0202, 0.1171], ["La", 0.7601, 0.8387, 0.7175], ["La", 0.8404, 0.8852, 0.3725], ["O", 0.8689, 0.4909, 0.3792], ["Ti", 0.9506, 0.5012, 0.6427], ["O", 0.7889, 0.0057, 0.4372], ["O", 0.6928, 0.2688, 0.31], ["O", 0.1685, 0.4948, 0.3375], ["O", 0.7936, 0.7372, 0.6364], ["O", 0.2553, 0.0366, 0.7889], ["N", 0.5921, 0.716, 0.3703], ["N", 0.5595, 0.1727, 0.7523], ["La", 0.0446, 0.0414, 0.8093], ["O", 0.2756, 0.4306, 0.6468], ["N", 0.0568, 0.6943, 0.7889], ["La", 0.3361, 0.0139, 0.4645], ["O", 0.8201, 0.0941, 0.3273], ["O", 0.89, 0.8433, 0.2758], ["Ti", 0.1376, 0.0112, 0.565], ["N", 0.7677, 0.0464, 0.5556], ["O", 0.518, 0.0766, 0.5228], ["La", 0.4257, 0.0395, 0.6147], ["La", 0.7394, 0.1717, 0.3953], ["N", 0.6445, 0.7437, 0.543], ["Ti", 0.5384, 0.5919, 0.3185], ["O", 0.5108, 0.0571, 0.8948], ["O", 0.384, 0.9078, 0.6897], ["La", 0.6449, 0.0818, 0.2501], ["O", 0.7995, 0.4976, 0.6008], ["N", 0.4006, 0.4749, 0.4724], ["O", 0.6614, 0.1721, 0.6259], ["O", 0.184, 0.7395, 0.3081], ["Ti", 0.098, 0.3478, 0.6151], ["N", 0.1378, 0.2797, 0.4173], ["Ti", 0.3132, 0.846, 0.2441], ["O", 0.688, 0.4605, 0.4994], ["Ti", 0.7754, 0.8747, 0.585], ["La", 0.1319, 0.8169, 0.708], ["O", 0.0274, 0.8282, 0.3527], ["Ti", 0.9539, 0.1709, 0.2739], ["Ti", 0.1781, 0.7103, 0.5593], ["N", 0.9394, 0.5828, 0.2705], ["O", 0.0507, 0.8738, 0.8748], ["N", 0.217, 0.1475, 0.5108], ["O", 0.8853, 0.2971, 0.4674], ["Ti", 0.4212, 0.4427, 0.6923], ["O", 0.1496, 0.3802, 0.5451], ["La", 0.6068, 0.5028, 0.4262], ["Ti", 0.412, 0.2014, 0.7686], ["N", 0.2017, 0.8871, 0.5434], ["O", 0.0901, 0.4323, 0.7939], ["O", 0.6693, 0.971, 0.7581], ["O", 0.4129, 0.8892, 0.8017], ["O", 0.5028, 0.9657, 0.417], ["Ti", 0.8001, 0.1251, 0.6203], ["Ti", 0.295, 0.287, 0.4567], ["La", 0.8694, 0.4151, 0.7779], ["N", 0.0194, 0.1623, 0.6306], ["La", 0.2808, 0.9295, 0.868], ["O", 0.4669, 0.3126, 0.8284], ["La", 0.6488, 0.9801, 0.8523], ["O", 0.0347, 0.4164, 0.6874], ["Ti", 0.9928, 0.6856, 0.3996], ["O", 0.7699, 0.2406, 0.8432], ["O", 0.0267, 0.5811, 0.522], ["Ti", 0.5138, 0.9903, 0.7435], ["N", 0.1732, 0.9005, 0.236], ["La", 0.9722, 0.1338, 0.4992], ["O", 0.5273, 0.7169, 0.8454], ["La", 0.6391, 0.3007, 0.8862], ["O", 0.2329, 0.6498, 0.2255], ["O", 0.5361, 0.4648, 0.6272], ["Ti", 0.7886, 0.4594, 0.3141], ["O", 0.8584, 0.5393, 0.6964], ["La", 0.8699, 0.6804, 0.5283], ["O", 0.6219, 0.568, 0.7179], ["N", 0.35, 0.5101, 0.7491], ["Ti", 0.2014, 0.3453, 0.3509], ["O", 0.394, 0.4325, 0.3489], ["O", 0.1185, 0.1996, 0.3041], ["O", 0.0151, 0.9544, 0.7159], ["La", 0.5858, 0.5616, 0.8115], ["N", 0.1092, 0.6669, 0.629], ["Ti", 0.137, 0.1234, 0.6787], ["O", 0.4547, 0.9254, 0.2976], ["Ti", 0.9371, 0.7095, 0.8337], ["N", 0.9029, 0.0701, 0.8791], ["O", 0.449, 0.9678, 0.2014], ["N", 0.8727, 0.7187, 0.4361], ["N", 0.9811, 0.3499, 0.2535], ["La", 0.129, 0.4888, 0.465], ["La", 0.7386, 0.304, 0.5365], ["La", 0.5775, 0.8891, 0.4952], ["O", 0.9217, 0.338, 0.5998], ["O", 0.3346, 0.7044, 0.5349], ["La", 0.3011, 0.6443, 0.8158], ["O", 0.1701, 0.7189, 0.4244], ["O", 0.8443, 0.055, 0.2254], ["O", 0.2294, 0.6983, 0.8952], ["Ti", 0.7157, 0.555, 0.6532], ["N", 0.3486, 0.2585, 0.7088], ["O", 0.7253, 0.9472, 0.6489], ["O", 0.0917, 0.208, 0.7434], ["Ti", 0.1024, 0.5519, 0.276], ["La", 0.4217, 0.5305, 0.5594], ["La", 0.3784, 0.7672, 0.3624], ["O", 0.4627, 0.6663, 0.272], ["O", 0.6748, 0.5348, 0.3207], ["O", 0.423, 0.2443, 0.4285], ["Ti", 0.1546, 0.3936, 0.7358], ["N", 0.21, 0.0398, 0.636], ["N", 0.8304, 0.8008, 0.8042], ["Ti", 0.0283, 0.7824, 0.2831], ["N", 0.7829, 0.524, 0.8417], ["N", 0.9459, 0.9245, 0.5497], ["H", 0.9429, 0.3541, 0.2177], ["H", 0.3909, 0.6335, 0.2452], ["H", 0.1866, 0.9899, 0.2192], ["H", 0.8678, 0.8857, 0.247], ["H", 0.931, 0.0326, 0.9103], ["H", 0.9274, 0.1702, 0.8878], ["H", 0.7979, 0.818, 0.8396], ["H", 0.1475, 0.6387, 0.9151]]}, "definitions": "The barrier for holes is the channel's valence edge less the insulator's, and that for electrons is the insulator's conduction edge less the channel's. By our own rule, the glass's valence edge passes over one filled level for every 20 anions, which in oxides usually puts it 0.2 to 0.7 eV under the highest, and with nitrogen can put it further. Its conduction edge passes over up to as many empty levels that are spread over fewer than ten atoms.", "run_times": ["r²SCAN and HSE06 on the channel in our DFT code, 2 runs (3 to 12 atoms): 8 to 30 s each on 16 vCPUs (AMD EPYC, Intel Xeon).", "melt, quench and vibrations of the glass with PET-MAD, 6 runs (101 atoms): 1,423 to 3,233 s each on 4 vCPUs (AMD EPYC).", "r²SCAN relaxation of the glass in our DFT code, 6 runs (101 atoms): 284 to 689 s each on 16 vCPUs (AMD EPYC, Intel Xeon).", "levels of the glass in our DFT code, once with HSE06 and twice with dielectric-dependent PBE0, 6 runs (101 atoms): 313 to 1,144 s each on 16 vCPUs (AMD EPYC, Intel Xeon).", "melt and quench of the film with PET-MAD, 16 runs (122 atoms): 1,397 to 2,246 s each on 4 vCPUs (AMD EPYC).", "relaxation of the sheet on the film with PET-MAD and D3, 16 runs (158 atoms): 361 to 714 s each on 4 vCPUs (AMD EPYC).", "r²SCAN+rVV10 relaxation of the stack in our DFT code, 16 runs (158 atoms): 100 to 171 s each on 16 vCPUs (AMD EPYC, Intel Xeon)."]}